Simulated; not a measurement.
{"formula": "Li4ZnFeO6", "space_group": "C2", "property": "magnetic ground state among collinear orders", "method": {"name": "r²SCAN+U (U = 2.5 eV on Fe)", "program": "dft", "known_error": "On oxides and halides with a U in our tests, it told rightly whether a magnet has a net moment or is an antiferromagnet in 158 of 184, missed measured ordered moments by 0.3 μB on average, and gave an order to 10 of 11 that really have none. Its competing phases and elements may have used any of our builds. Put on one zero, their energies agreed within 0.13 meV per atom in nine of ten, but about one magnetic run in fifty ended in another state."}, "notes": ["The moments are spins alone, and a site's is that within a sphere whose radius is about 0.4 of its atom's shortest bond.", "A label such as O1 counts that element's sites, in the structure's order.", "In our tests on oxides, the gap in r²SCAN with a U missed measured ones by 0.5 eV on average, and was about as often too wide as too narrow."], "caution": "Some of these results are doubtful; see the notes after them.", "structure": {"cell": {"a": 5.082, "b": 8.555, "c": 5.056, "beta": 111.51}, "sites": [["Li", "2a", 0, 0, 0], ["Li", "2a", 0, 0.331, 0], ["Li", "2a", 0, 0.6601, 0], ["Li", "2b", 0, 0.163, 0.5], ["Zn", "2b", 0, 0.8284, 0.5], ["Fe", "2b", 0, 0.4915, 0.5], ["O", "4c", 0.2175, 0.6533, 0.7341], ["O", "4c", 0.232, 0.491, 0.2832], ["O", "4c", 0.2311, 0.3468, 0.7369]], "relaxed_in": "r²SCAN+U (U = 2.5 eV on Fe)", "starting_structure": "a calculated one from the Open Quantum Materials Database"}, "values": {"magnetic_order": "antiferromagnetic", "kind_of_order_is_decided_in_this_method": true, "net_moment_μB_per_formula_unit": 0.0, "site_moments_μB": {"Zn": [0.16, -0.16], "Fe": [2.66, -2.66], "O1": [0.17, -0.17], "O2": [0.17, -0.17, 0.12, -0.12], "O3": [0.09, -0.09, 0.03, -0.03]}, "list_of_orders": [{"order": "the ground state's order (spins opposed in half of the Fe–Fe pairs at 4.97 Å, none at 5.06 Å and all at 5.09 Å)", "energy_meV_per_magnetic_atom": -12.5}, {"order": "spins opposed in all of the Fe–Fe pairs at 4.97 Å, all at 5.06 Å and none at 5.09 Å", "energy_meV_per_magnetic_atom": -11.9}, {"order": "spins opposed in none of the Fe–Fe pairs at 4.97 Å, all at 5.06 Å and none at 5.09 Å", "energy_meV_per_magnetic_atom": -5.1}, {"order": "spins opposed in all of the Fe–Fe pairs at 4.97 Å, none at 5.06 Å and none at 5.09 Å", "energy_meV_per_magnetic_atom": -3.5}, {"order": "parallel spins", "energy_meV_per_magnetic_atom": 0}]}, "ground_state": {"method": "r²SCAN+U", "program": "dft", "energy_above_hull_meV_per_atom": 50}, "notes_on_the_results": {"notes": ["By their coarse meshes of k-points, the list's energies can be several meV off.", "Spins are opposed in half of the Fe–Fe pairs at 4.98 Å and in none at 5.06 Å. The spins form alternating (110) layers, 4.1 Å apart.", "This is the lowest state found from 11 collinear starts. The list's distances and energies, per Fe, are from rougher runs with fewer k-points, on the structure relaxed from parallel spins. With the two compared states relaxed and with the full k-points, this state lies 22 meV per Fe below parallel spins. The list leaves out further states, from −2.8 up. In the list, the state at 0 is a metal.", "In its magnetic order, a distortion strains the crystal by up to 0.6% and shifts atoms by up to 0.03 Å, which is averaged out in the structure that is given. Before that averaging, Fe has 6 O at 1.82 to 1.91 Å.", "The electrons with a U may settle in several states, and this is the lowest that a search found in this cell."]}}